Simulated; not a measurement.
{"formula": "MgTe", "space_group": "P6_3mc", "property": "point defect", "of": {"defect": "Sb on Te's site"}, "method": {"name": "r²SCAN+rVV10 supercell at one k-point, searched from several starting structures in PBEsol, corrected for its size, and set against HSE06's band edges", "program": "VASP 6.6.1, with our DFT code for the band edges and the permittivity, and pydefect 0.10.1 for the correction", "known_error": "Twenty-four acceptors' levels were 0.26 eV from measured ones on average, and mostly too deep; formation energies were 0.5 eV off for Schottky and Frenkel pairs, nearly all in halides, and a like calculation of neutral oxygen vacancies was 0.8 eV off."}, "notes": ["Charges from +3 to −1 were calculated, in a supercell of 48 atoms whose images lie 11.8 Å apart. There, at one mean-value k-point, away from Γ, VASP relaxed 17 defect structures with PBEsol, and then, with r²SCAN+rVV10, the best at each charge that the defect held. A relaxation stops, often at its first step in the second functional, once it is predicted to gain under 4 meV more in the first or 8 meV in the second, and that gain is counted. One that runs out of steps may have up to 50 meV left. The size correction (after Kumagai and Oba) uses a static permittivity of 7.1 to 7.5 by axis.", "The remaining notes are on the crystal's structure and ground state.", "The gap in r²SCAN+rVV10 is typically 20 to 30% too narrow, by our tests.", "With spin–orbit coupling a gap in r²SCAN+rVV10 is usually too narrow, so it needn't be nearer the real one than the gap without."], "caution": "Some of these results are doubtful; see the notes after them.", "structure": {"cell": {"a": 4.559, "c": 7.426}, "sites": [["Mg", "2b", "1/3", "2/3", 0], ["Te", "2b", "1/3", "2/3", 0.3762]], "relaxed_in": "r²SCAN+rVV10", "starting_structure": "a measured one from the Crystallography Open Database"}, "values": {"host_band_gap_eV": 3.38, "stable_charges": [3, 2, 1, 0, -1], "transition_levels": [{"charges": "+3/+2", "above_valence_band_eV": 0.19, "below_conduction_band_eV": 3.18}, {"charges": "+2/+1", "above_valence_band_eV": 0.25, "below_conduction_band_eV": 3.13}, {"charges": "+1/0", "above_valence_band_eV": 0.57, "below_conduction_band_eV": 2.8}, {"charges": "0/-1", "above_valence_band_eV": 1.17, "below_conduction_band_eV": 2.21}], "formation_energy_with_fermi_level_at_valence_band_top_eV": {"+3": 0.3, "+2": 0.49, "+1": 0.74, "0": 1.32, "-1": 2.49}, "formation_energy_with_fermi_level_in_mid_gap_eV": 0.8, "growth_for_these_energies": {"favours_the_defect": "most", "chemical_potentials_from_elements_at_0_K_eV": {"Sb": 0.0, "Te": -1.24}, "in_equilibrium_with": ["elemental Sb", "solid Mg₃Sb₂ from the Materials Project"]}, "unpaired_electrons": {"+3": 0, "+2": 1, "+1": 0, "0": 1, "-1": 0}, "capture_of_a_carrier": {"charge_before": 0, "captures": "electron", "zero_phonon_line_eV": 2.2, "relaxation_energy_eV": 0.4, "mean_phonon_energy_meV": 27, "huang_rhys_factor": 14.5, "classical_barrier_to_nonradiative_capture_eV": 2.05, "emission_peak_if_radiative_eV": 1.81, "emission_width_at_300_K_eV": 0.35}}, "ground_state": {"method": "r²SCAN+rVV10", "program": "our DFT code", "energy_above_hull_meV_per_atom": 0, "magnetic_order": "none"}, "notes_on_the_results": {"notes": ["Aligned by the mean electrostatic potential, HSE06's valence-band top lies 0.27 eV below r²SCAN+rVV10's, and its conduction-band bottom 0.03 eV below r²SCAN+rVV10's, whose gap is 3.14 eV with the supercell's settings. These values leave out spin–orbit coupling, which narrows the ground state's gap by 0.26 eV. Unless it is said below, a deep level stays put while those edges move, so its depth changes by that edge's shift.", "At a charge of −1, it has 4 Mg at 2.71 Å, where Te had 4 Mg at 2.79 Å. At a charge of 0, with one unpaired electron and 60% of the atoms' spin on one Sb, it has 4 Mg at 2.76 to 2.87 Å, where Te had 4 Mg at 2.79 Å. At a charge of +1, it has 3 Mg at 2.71 to 2.85 Å and 1 Te at 2.98 Å, where Te had 4 Mg at 2.79 Å, and lies 1.0 Å off the site, and 2 Mg atoms have moved 1.4 Å off their sites. At a charge of +2, with one unpaired electron and 59% of the atoms' spin on one Sb, it has 3 Mg at 2.76 to 3.11 Å and 1 Te at 2.88 Å, where Te had 4 Mg at 2.79 Å, and lies 1.3 Å off the site, and 2 Mg atoms have moved 1.4 to 1.5 Å off their sites. At a charge of +3, it has 4 Te at 2.95 to 3.59 Å and 3 Mg at 2.97 to 3.41 Å, where Te had 4 Mg at 2.79 Å, and lies 2.6 Å off the site, and one Mg atom has moved 1.5 Å away from the defect's site.", "At a charge of 0 the defect can capture an electron from the conduction-band bottom, which frees 2.20 eV. The atoms then move, by 4.6 amu^½ Å in mass-weighted distance, and give 0.40 eV to phonons, so the emission peaks at 1.81 eV. Of that relaxation, 0.10 eV is the correction for the cell's size, mostly for the ions' polarisation beyond it. The motion and its forces are only those within the cell. By the forces that set off that motion, the phonons' mean energy is 27 meV, and so the Huang–Rhys factor is 15. That makes the band 0.25 eV wide at half its height in the cold, and 0.35 eV at 300 K. The two states' parabolas cross 2.0 eV up, which is the classical barrier to capture without light. Any error in HSE06's gap passes into these energies. Stiff modes rule the phonons' mean energy, so the Huang–Rhys factor is a lower bound. In our tests in GaN, this method's emission peaks were 0.15 to 0.9 eV too low.", "That near the valence-band top, and at so high a charge, (+3/+2) and (+2/+1) may not lie in the gap at all, given the error of the correction for the cell's size.", "With the Fermi level less than 0.89 eV below the conduction-band bottom its energy is below zero, so it would form until it had pushed the Fermi level back.", "The size correction reaches 1.6 eV, so the energy at a charge of +3 is less sure. The level (+3/+2) lies inside r²SCAN's own valence band, and would leave the gap if it moved with that edge to HSE06's. The level (+2/+1) lies inside r²SCAN's own valence band, and would leave the gap if it moved with that edge to HSE06's. The charge +2 is stable by only 0.03 eV, which is within this method's error, so it may not be stable at all. At a charge of +3 it has moved so far that it is really an interstitial beside a vacancy. Only the nearest neighbours are listed, so longer bonds may be left out. HSE06 often makes so wide a gap too narrow, by a few tenths of an eV or, in the widest, by over 2 eV, so levels may lie further from one edge or both than is given, and one just inside the true gap may be missed. The edges' error also passes into the formation energies of charged states, and of those with a shallow or localised carrier."]}, "run_times": {"this_property": ["Our DFT code, r²SCAN single point, 2 runs (4 atoms): 2 s (75 k-points) and 3 s (320 k-points) on 4 vCPUs (AMD EPYC).", "Our DFT code, r²SCAN single point with band energies, 3 runs (4 atoms): from 2 s (75 k-points, bands at 3 k-points) to 5 s (75 k-points, bands at 60 k-points) on 4 vCPUs (AMD EPYC), summing to 10 s.", "Our DFT code, HSE06 single point with band energies (4 atoms, 48 k-points, bands at 3 k-points): 14 s on 16 vCPUs (Intel Xeon).", "Our DFT code, r²SCAN DFPT Γ-point phonons, permittivity and Born charges with their ground state (4 atoms, 75 k-points, 600-point k-mesh for the field's response in a reduced basis): 68 s on 4 vCPUs (AMD EPYC).", "pydefect, finite-size charge corrections, 20 runs: 2 to 3 s each on 4 vCPUs, summing to 41 s.", "Its runs, timed or not, include those on the perfect crystal, and any on an element, but not those behind its hull of competing phases."]}}